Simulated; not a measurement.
{"formula": "CrZnAl2", "space_group": "I-4m2", "property": "Bader charges", "method": {"name": "r²SCAN, with Bader's analysis of the density", "program": "our DFT code", "known_error": "In our tests on over 100 crystals, our DFT code's and VASP's mean charges of an element differed by 0.01 e in the median, and by about 0.3 e at most, in perchlorates, where our DFT code's match a calculation with all the electrons."}, "notes": ["Sites are numbered by element in the order of the structure's list, and are given only where an element's atoms differ by 0.05 e or more.", "A Bader charge is not an oxidation state: in a salt it's usually smaller, and in an alloy it also counts how the atoms share the space.", "Our own script averages the atoms' charges, and gives any maximum of the density on a bond between two like atoms of a non-metal or metalloid to those atoms.", "Electrons between the atoms, as in an electride, count as an atom's unless the density has a maximum there.", "The remaining notes are on the crystal's structure and ground state.", "r²SCAN puts the magnetic metals Cr, Fe and Co too low in energy beside many of their compounds, so one that has been made can seem unstable, most of all where that element is among its competing phases.", "r²SCAN can give a metal moments that are too large, or that the real one lacks, and can choose the wrong order."], "structure": {"cell": {"a": 3.789, "c": 8.1}, "sites": [["Cr", "2a", 0, 0, 0], ["Zn", "2c", 0, 0.5, 0.25], ["Al", "2b", 0, 0, 0.5], ["Al", "2d", 0, 0.5, 0.75]], "relaxed_in": "r²SCAN", "starting_structure": "a calculated one from the Alexandria database"}, "values": {"mean_charges_e": {"Cr": 0.0, "Zn": -0.81, "Al": 0.4}, "charges_of_unlike_sites_e": {"Al1": 0.44, "Al2": 0.37}, "mean_basin_volumes_Å3": {"Cr": 14.7, "Zn": 17.0, "Al": 13.2}}, "ground_state": {"method": "r²SCAN", "program": "our DFT code", "energy_above_hull_meV_per_atom": 57, "magnetic_order": "antiferromagnetic"}, "run_times": {"this_property": ["Our DFT code, r²SCAN single point with Bader charges (8 atoms, 726 k-points, spin-polarised): 38 s on 4 vCPUs (AMD EPYC)."]}}